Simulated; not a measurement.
{"fragment": "Sc(CH3CH(CH2)CH3)Cp2", "formula": "ScC14H19", "abbreviations": {"CH3CH(CH2)CH3": "isobutyl, C4H9", "Cp": "cyclopentadienyl, C5H5"}, "face": "Al₃Sc(111)", "about": "Part of a network of reactions for the thermal atomic layer deposition of Al3Sc on itself. The slab was cut from the crystal at rev-vdW-DF2's lattice (a = 4.094 Å), and is 7.3 Å thick, with its lowest 50% of atoms held and Al and Sc outermost. In rev-vdW-DF2 it had the lowest surface energy of 9 endings of 5 low-index faces that aren't polar, each in its smallest cell, at chemical potentials midway between those of the film's equilibria with its two neighbouring solids. In rev-vdW-DF2's tests of this slab with Cl, CO and an adatom, a finer k-mesh than the energies' moved an energy of adsorption by up to 0.03 eV (2.3%), a wider cell (where the site was the same) by 0.04 eV (2.8%), and more held layers by 0.11 eV (7.6%), where the percentages are of those energies' mean size.", "method": "Plane-wave PAW DFT. rev-vdW-DF2 made the structures and vibrations, from starts that learned potentials proposed, and r²SCAN+rVV10, optB88-vdW and RPBE are single points on those structures. optB88-vdW is close kin to rev-vdW-DF2, so their agreement shows little, and RPBE has no dispersion, so it binds large fragments too weakly. A star marks what is adsorbed. Each fragment is alone in its cell on a clean face, where a film that grows is crowded and rough. Energies are electronic, with no zero-point energy unless they say so. The slab is Al84Sc28, with its lowest 56 atoms held, in a cell of 2.03 nm² by 27.5 Å, with a dipole correction. Its k-mesh is 2×2 shifted for structures and 2×2 shifted for energies, which are extrapolated from a Gaussian smearing of 0.2 eV. Each energy had a search for lower electronic states. rev-vdW-DF2's also tested for a magnet, and the other methods have spin only where it found one. Free molecules and solids were relaxed in rev-vdW-DF2 too, in cells and meshes of their own, and each method has one cutoff for them and the slab. Atoms count as bonded within 1.22 times the sum of their covalent radii plus 0.1 Å, and hollows of different stacking aren't told apart. Wavenumbers are with the slab held still, so by the reduced mass the stretch of a bond to one of its atoms is too low, by up to about half where that atom is much the lighter.", "search": "The learned potential PET-MAD relaxed 112 starts, which were made by docking it at random sites. It then tried 96 changes to the lowest. Another learned potential relaxed 144 more starts. DFT relaxed 5 of the proposed structures.", "known_errors": ["Against 9 binding energies of H, O and small molecules on Ru, Rh and Ir, derived from measurements, the mean absolute error was 0.33 eV (29% of the mean size) in rev-vdW-DF2, 0.49 (43%) in r²SCAN+rVV10, 0.33 (29%) in optB88-vdW and 0.29 (25%) in RPBE. In rev-vdW-DF2, all of them were too strong. RPBE's error is mostly that of NH₃ and two alkanes, which it binds too weakly or not at all. In rev-vdW-DF2, 7 differences between them of over 0.2 eV (0.61 on average) were 25% off, and 100% had the right sign. So rev-vdW-DF2 missed our pass mark (0.2 eV and 25%, with differences under 50% off and 85% right in sign). Trends between faces are barely tested. No measured case had a halogen, a precursor or a large ligand, or was on Mo or a compound.", "In all 26 whole reactions that were checked against tabulated enthalpies (of metal halides, carbonyls and RuO₄), all four methods put the way from the gaseous precursor to the film too far uphill, by a mean 1.6 to 1.9 eV a molecule (47% to 57% of the mean size). Their spread doesn't show this error, and how it's shared among the steps is unknown.", "A random 75 early fragments were searched again, about three times as hard and from another seed. In rev-vdW-DF2 that found a state over 0.1 eV lower (3% of a mean formation energy) in 6 of them, by at most 0.8 eV. The larger ones among them had had about 50 to 65 starts on PET-MAD, where later ones have 112."], "first_starts_that_became_something_else_on_PET-MAD": {"ScCp2* + CH3CH(CH2)CH3*": 7, "Sc(CH3CH(CH2)CH3)(Cp)* + (Cp)*": 2}, "formation_energy_eV": {"reaction": "Sc(solid) + 14 CH4(g) → Sc(CH3CH(CH2)CH3)Cp2* + 18.5 H2(g)", "rev-vdW-DF2": 10.69, "r²SCAN+rVV10": 12.22, "optB88-vdW": 10.44, "RPBE": 14.71, "range": "4.27 eV, 36% of their mean size (1.78 eV without RPBE)", "signs": "agree"}, "in_rev-vdW-DF2": {"bonded": "Sc to 1 Al and 1 Sc; C to 1 Al; H to 1 Sc (×2); C to 1 Sc", "bonds_to_the_slab_Å": {"Sc1–Al(s)": [3.24], "Sc1–Sc(s)": [3.7], "C2–Al(s)": [2.1], "H8–Sc(s)": [2.29], "C31–Sc(s)": [2.82], "H32–Sc(s)": [2.21]}, "own_bonds_Å": {"Sc1–C2": 2.78, "Sc1–H4": 2.17, "C2–C5": 1.54, "C5–C7": 1.53, "C5–C11": 1.53, "Sc1–C15": 2.51, "Sc1–C17": 2.5, "C15–C17": 1.42, "Sc1–C19": 2.48, "C17–C19": 1.42, "Sc1–C21": 2.48, "C19–C21": 1.42, "Sc1–C23": 2.5, "C15–C23": 1.42, "C21–C23": 1.41, "Sc1–C25": 2.51, "Sc1–C27": 2.5, "C25–C27": 1.42, "Sc1–C29": 2.47, "C27–C29": 1.41, "Sc1–C31": 2.47, "C29–C31": 1.43, "Sc1–C33": 2.54, "C25–C33": 1.41, "C31–C33": 1.42}, "bader_charge_e": -0.45, "bader_charges_e": {"Sc1": 1.6, "C2": -0.62, "C5": 0.09, "C7": -0.04, "C11": 0.02, "C15": -0.16, "C17": -0.15, "C19": -0.14, "C21": -0.15, "C23": -0.15, "C25": -0.15, "C27": -0.12, "C29": -0.16, "C31": -0.27, "C33": -0.13}, "work_function_eV": {"clean": 4.43, "with_it": 3.71}, "d_band_centre_of_the_bonded_atoms_when_clean_eV": 1.96, "largest_move_of_a_slab_atom_Å": 0.36, "poses_and_their_eV_above_it_on_the_structures_mesh": [["Sc to 1 Al and 1 Sc; C to 1 Al; H to 1 Sc (×2); C to 1 Sc", 0.0], ["C to 1 Sc; H to 1 Sc (×2)", 0.03]], "structure_Å": "Sc1 0.00 0.00 3.10; C2 2.62 -0.58 2.38; H3 1.93 -1.45 2.34; H4 2.13 0.32 2.81; C5 3.79 -0.91 3.33; H6 3.36 -1.35 4.25; C7 4.73 -1.96 2.74; H8 5.41 -1.46 2.00; H9 5.41 -2.39 3.49; H10 4.18 -2.80 2.27; C11 4.57 0.34 3.74; H12 4.97 0.86 2.86; H13 5.41 0.08 4.39; H14 3.93 1.05 4.29; C15 -0.35 -2.49 3.26; H16 0.01 -3.16 2.48; C17 0.41 -2.10 4.40; H18 1.42 -2.40 4.64; C19 -0.41 -1.26 5.20; H20 -0.13 -0.80 6.15; C21 -1.67 -1.13 4.55; H22 -2.52 -0.56 4.90; C23 -1.63 -1.89 3.36; H24 -2.44 -2.00 2.64; C25 0.66 1.76 4.78; H26 1.23 1.48 5.66; C27 -0.75 1.79 4.67; H28 -1.46 1.54 5.45; C29 -1.09 2.20 3.36; H30 -2.09 2.34 2.96; C31 0.13 2.42 2.65; H32 0.22 3.05 1.74; C33 1.21 2.19 3.55; H34 2.26 2.35 3.32; Sc(s) 0.42 1.82 -0.09; Al(s) -0.14 -0.99 0.03; Al(s) 2.70 -0.04 0.35; Sc(s) 4.85 -2.02 -0.15"}, "doubts": ["Some of these results are doubtful; see the notes after them."], "notes_on_the_results": {"doubts": ["It has a pose 0.32 eV lower in rev-vdW-DF2 that counts as broken, though its Sc–C distance is only 3.04 Å, so its energy depends on where a bond is taken to end.", "In DFT 3 of its 5 starts didn't stay whole, and the lowest of those became ScCp2* + CH3CH(CH2)CH3*, so this minimum may be a high and short-lived one, whose energy is no guide to how strongly the face binds it."]}, "run_times": ["a search for a fragment's poses with the learned potential PET-MAD (146 atoms): 1,553 s on 16 vCPUs (Intel Xeon).", "relaxations with a learned potential, and not DFT (146 atoms): 28 s on one shared H100.", "rev-vdW-DF2 relaxation of a slab, 6 runs (112 to 146 atoms): 53 to 1,082 s each on 16 vCPUs (AMD EPYC, Intel Xeon).", "rev-vdW-DF2 single point on a slab, with a search for lower electronic states, 4 runs (112 to 146 atoms): 47 to 744 s each on 16 vCPUs (AMD EPYC, Intel Xeon).", "r²SCAN+rVV10 single point on a slab, with a search for lower electronic states, 2 runs (112 to 146 atoms): 153 to 220 s each on 16 vCPUs (AMD EPYC, Intel Xeon).", "optB88-vdW single point on a slab, with a search for lower electronic states, 2 runs (112 to 146 atoms): 37 to 77 s each on 16 vCPUs (AMD EPYC, Intel Xeon).", "RPBE single point on a slab, with a search for lower electronic states, 2 runs (112 to 146 atoms): 37 to 38 s each on 16 vCPUs (AMD EPYC).", "rev-vdW-DF2 force constants of an adsorbate by finite differences in the DFT code, 6 runs (146 atoms): 911 to 2,681 s each on 16 vCPUs (AMD EPYC, Intel Xeon)."]}